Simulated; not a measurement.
{"material": "amorphous Hf₉₅Al₅ oxynitride with 50% N", "nominal_atomic_percent": {"Al": 1.94, "Hf": 36.82, "N": 30.62, "O": 30.62}, "how_its_cells_were_made": "The learned potential PET-MAD-S 1.6 cooled 6 melts of about 98 atoms (starting temperature 4400 to 4500 K) at 98 to 300 K/ps, with its pressure corrected to DFT's, to 45% of their starting temperature, and then to 300 K in a few ps. VASP, in r²SCAN+rVV10 without spin, then relaxed each glass's atoms and volume at 0 K. Springs kept the hot anions from pairing. So fast a quench leaves more disorder than a real glass has, and the composition may really crystallise or unmix.", "cell": "Number 3 of 6. One cell's values scatter about the glass's.", "atoms_in_the_cell": {"Al": 2, "Hf": 36, "N": 30, "O": 30}, "structure": {"method": "A learned potential's quench, last relaxed in r²SCAN+rVV10 by our DFT code.", "cubic_cell_side_angstrom": 10.726, "positions_angstrom": {"Al": [[1.01, 2.66, 5.75], [4.73, 5.44, 0.1]], "Hf": [[8.0, 3.11, 5.1], [2.39, 5.34, 8.2], [7.5, 8.21, 8.25], [4.52, 9.9, 9.04], [4.48, 7.99, 5.92], [4.34, 2.3, 9.87], [9.5, 0.02, 3.03], [2.92, 1.05, 4.02], [1.47, 2.35, 8.92], [0.2, 7.84, 8.74], [7.45, 6.29, 5.37], [6.04, 2.03, 1.78], [7.15, 10.29, 0.15], [1.5, 0.15, 0.55], [10.57, 2.99, 3.02], [1.71, 8.8, 3.7], [9.67, 0.5, 7.94], [6.93, 0.16, 6.05], [7.89, 3.38, 8.4], [4.7, 1.91, 7.07], [2.08, 7.54, 0.41], [4.34, 10.15, 1.54], [9.5, 1.84, 0.04], [7.67, 4.7, 1.17], [5.11, 3.38, 4.28], [5.35, 5.25, 7.42], [10.19, 4.8, 10.01], [2.02, 10.41, 7.12], [10.15, 5.25, 6.3], [2.3, 5.67, 4.81], [6.88, 8.97, 3.32], [9.58, 8.76, 5.68], [9.67, 8.0, 0.83], [10.34, 6.25, 3.26], [4.6, 6.59, 2.71], [3.01, 3.62, 1.68]], "N": [[5.28, 0.67, 10.67], [9.98, 2.91, 9.01], [3.19, 0.82, 8.5], [6.2, 7.11, 6.97], [8.09, 4.86, 9.88], [8.48, 0.45, 9.67], [0.62, 7.87, 2.2], [0.85, 1.42, 7.06], [6.17, 2.0, 5.44], [10.62, 1.09, 1.65], [1.01, 4.78, 3.12], [8.17, 4.54, 6.8], [2.46, 2.05, 0.27], [3.29, 6.03, 1.11], [3.62, 5.95, 6.51], [6.31, 0.07, 2.29], [2.51, 10.31, 2.53], [5.59, 0.12, 7.5], [3.25, 7.45, 4.17], [6.28, 8.9, 9.7], [1.26, 2.01, 4.01], [0.28, 9.36, 7.37], [3.17, 9.36, 0.03], [4.11, 2.15, 2.75], [4.76, 3.65, 0.6], [6.73, 3.56, 3.04], [8.36, 9.68, 7.12], [8.48, 9.42, 1.74], [0.47, 6.83, 5.08], [5.79, 3.18, 8.3]], "O": [[0.49, 9.02, 10.48], [0.16, 5.83, 8.11], [0.03, 9.81, 4.32], [8.21, 10.15, 4.51], [8.43, 1.69, 6.78], [2.67, 10.1, 5.26], [6.05, 5.95, 1.18], [8.92, 1.89, 3.64], [1.41, 4.38, 6.36], [1.48, 4.29, 9.75], [5.73, 9.43, 5.02], [10.15, 3.36, 5.31], [3.49, 2.43, 5.5], [7.63, 2.53, 0.59], [9.03, 7.85, 9.54], [5.16, 8.45, 2.14], [3.19, 3.37, 8.17], [6.08, 7.02, 4.05], [8.52, 7.71, 4.21], [9.84, 3.79, 1.11], [6.01, 4.76, 5.46], [3.77, 4.81, 3.55], [0.26, 6.53, 10.67], [8.83, 5.1, 4.29], [2.12, 7.2, 9.09], [8.98, 7.07, 6.72], [4.36, 5.66, 9.14], [0.41, 0.72, 9.65], [8.88, 6.31, 1.69], [3.58, 8.88, 7.46]]}}, "density": {"method": "The volume that VASP's r²SCAN+rVV10 gave after the learned potential's quench.", "known_error": "It was 4% from the measured density (root mean square) in 45 oxide glasses and dense films.", "g_per_cm3": 9.93}, "thermal_conductivity": {"method": "Calculated by the harmonic theory of Allen and Feldman, in r²SCAN+rVV10 without spin, by our plane-wave PAW DFT code. That relaxed the cell's atoms again at its volume, to 0.003 eV/Å, and found its force constants by perturbation theory, at 500 eV and Γ. They were interpolated to 4×4×4 wavevectors, with the long-ranged forces of the Born charges. A mode's diffusivity sums its couplings to the others by the heat flux, and we gave that sum's delta function a Gaussian's standard deviation of 1.2 meV, which is four spacings of the lower half of the modes. The modes have Bose–Einstein statistics, and the structure is frozen at every temperature. Anharmonicity, the long free paths of sound waves, any electrons' heat and a film's interfaces are left out.", "known_error": "It usually reads low, and it failed its check on films. For about 55 bulk oxide glasses at room temperature, it gave a median 0.8 of the measured value, and 0.65 to 1.1 for eight in ten. About a quarter of those were measured as diffusivities, which we multiplied by our own heat capacities. For 19 oxide and nitride films the median was 0.8 too, but that range was 0.5 to 1.6, and it predicted the changes between one laboratory's films no better than assuming none. In–Zn and In–Ga–Zn oxides read 0.45 to 0.75, and no oxide of Hf or Zr could be checked. Other temperatures are nearly unchecked, and the cold values can be much lower still, as Si₃N₄'s was at 100 K.", "at_300_k_w_per_m_k": 0.827, "along_x_y_and_z_at_300_k_w_per_m_k": [0.862, 0.813, 0.807], "by_temperature_w_per_m_k": {"100 K": 0.409, "150 K": 0.557, "200 K": 0.675, "250 K": 0.763, "300 K": 0.827, "400 K": 0.909, "500 K": 0.956, "600 K": 0.983}}, "dielectric_response": {"method": "Perturbation theory in r²SCAN+rVV10 by our DFT code, on a shifted 2×2×2 mesh, with the ions' part from the harmonic modes at Γ. One soft mode can dominate that part in a cell.", "known_error": "These weren't themselves checked against measurements. In 356 oxide cells both constants were a median 2% above those of a method in VASP, whose static constant erred by about 25% against measured oxides. That one was 1.6 to 1.8 times too high for five of nine films with much La or Zr, and only 0.4 to 0.6 of the four highest measured constants, those of Nb₂O₅, SrTa₂O₆, LaLuO₃ and a bismuth borate.", "electronic_dielectric_constant": 6.04, "static_dielectric_constant": 25.8, "mean_born_charges_e": {"Al": 2.96, "Hf": 4.91, "N": -3.31, "O": -2.78}}, "notes_on_the_results": {"remarks": ["2 of the 6 melts showed Bragg peaks at first, and ended amorphous only when cooled again, faster."]}, "run_times": ["r²SCAN+rVV10 relaxation, perturbation theory with a field and Allen–Feldman sums in our DFT code (98 atoms): 858 s on 16 vCPUs (AMD EPYC)."]}